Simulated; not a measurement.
{"material": "Mg₀.₃₇₅Cd₀.₁₂₅Zn₀.₅O/ZnO on ZnO(10−10)", "family": "junctions of wurtzite nitrides and oxides", "design": {"substrate": "ZnO", "face": "10-10", "first": "Mg0.375Cd0.125Zn0.5O", "second": "ZnO"}, "junction": "Mg₀.₃₇₅Cd₀.₁₂₅Zn₀.₅O/ZnO on ZnO(10−10)", "substrate": "ZnO", "face": "10-10", "method": "VASP. Each layer is strained to the substrate's lattice and relaxed in r²SCAN+rVV10. Its band edges are HSE06's, plus the shift that spin–orbit coupling gives the valence edge in r²SCAN. A superlattice of the two, relaxed in r²SCAN, lines them up. An alloy's conduction edge is the centre of its lowest unfolded valley.", "check_against_measurements": {"summary": "Against ten measured wurtzite junctions, all with GaN or ZnO as one side, changes in the barrier for holes were worse than predicting none. That comes from ScAlN on GaN, which missed a second-hand value (Jin et al., 2020, as quoted by Lonergan et al., 2026) by 0.79 eV. Our DFT code gives the same barrier within 0.01, and the cause is unchecked. Scandium was left out of these rules after that was seen. The other nine missed by 0.07 on average, where their measured barriers average only 0.11 and none is over 0.25, so they miss the bar too. Of four barriers for electrons, two came out at about half the measured value, and one at over twice it. Larger barriers are unchecked, and the gaps weren't scored.", "properties": {"barrier for electrons": {"bar": "missed, with only four measured junctions against the six needed, which were 0.18 eV off on barriers that average 0.33", "least_change_taken_as_resolved": "0.35 eV"}, "barrier for holes": {"bar": "missed, with an error in a change of 0.25 eV, or 0.09 without one junction with scandium, where predicting no change has 0.17 and the bar is half of that", "least_change_taken_as_resolved": "0.35 eV"}}, "failed": {"barrier for holes, counting one junction with scandium, which was then left out of the family": "an error in a change of 0.25 eV, against a bar of 0.09 and 0.17 for predicting no change"}}, "limits": "The atoms are at rest and the interfaces abrupt. Each layer is taken as coherent and uniform, whether or not it could be grown so. This method's gaps are mostly too small, by up to about 0.3 eV in cubic III–V compounds, 0.5 in cubic II–VI ones and 0.9 in ZnO, so it can close a narrow gap that is really open. An alloy's small cell can split its top valence bands without any strain, which lifts its valence edge. The small cell also mixes the valleys, so the conduction edge can lie 0.3 eV above the cell's lowest level, and is then uncertain by about 0.1.", "definition": "A barrier is the step in energy that a carrier meets in passing from the first layer into the second, as the mean of the superlattice's two interfaces. For electrons it is the second layer's conduction edge less the first's, and for holes the first layer's valence edge less the second's.", "barriers_eV": {"HSE06": {"electrons": -0.172, "holes": -0.351}, "HSE06 with spin–orbit coupling": {"electrons": -0.172, "holes": -0.366}}, "alignment_as_calculated": "of type I, with both carriers in the second layer, though its smaller barrier is near enough to zero for the method's error to change the type", "first_layer": {"material": "Mg0.375Cd0.125Zn0.5O", "cell": "one special quasirandom structure of 32 atoms", "unstrained_a_by_Vegards_law_A": 3.276, "mean_strain_in_plane_percent": -1.4, "strain_along_growth_axis_percent": 1.73, "mean_tensile_stress_in_plane_GPa": -1.6, "mean_bond_lengths_A": {"Cd–O": 2.159, "Mg–O": 1.965, "Zn–O": 1.977}, "band_gap_eV": {"HSE06": 3.014, "HSE06 with spin–orbit coupling": 3.009}, "HSE06_valleys_above_conduction_edge_eV": {"Γ": [0.0], "U": [4.44, 4.45, 4.42], "M": [4.93, 5.0, 4.85], "K": [5.82]}, "r2SCAN_splitting_of_top_two_valence_bands_by_strain_and_the_cells_low_symmetry_eV": 0.045, "structure_before_relaxing": {"cell_A": [[10.428, 0.0, 0.0], [0.0, 6.456, 0.0], [0.0, -3.228, 5.723]], "symbols": ["Mg", "O", "Zn", "O", "Zn", "O", "Mg", "O", "Zn", "O", "Zn", "O", "Zn", "O", "Zn", "O", "Cd", "O", "Zn", "O", "Zn", "O", "Cd", "O", "Mg", "O", "Mg", "O", "Mg", "O", "Mg", "O"], "positions_A": [[1.304, 0.0, 1.908], [3.259, 0.0, 1.908], [3.91, 1.614, 0.954], [0.652, 1.614, 0.954], [1.304, -1.614, 4.769], [3.259, -1.614, 4.769], [3.91, 0.0, 3.815], [0.652, 0.0, 3.815], [1.304, 3.228, 1.908], [3.259, 3.228, 1.908], [3.91, 4.842, 0.954], [0.652, 4.842, 0.954], [1.304, 1.614, 4.769], [3.259, 1.614, 4.769], [3.91, 3.228, 3.815], [0.652, 3.228, 3.815], [6.518, 0.0, 1.908], [8.473, 0.0, 1.908], [9.124, 1.614, 0.954], [5.866, 1.614, 0.954], [6.518, -1.614, 4.769], [8.473, -1.614, 4.769], [9.124, 0.0, 3.815], [5.866, 0.0, 3.815], [6.518, 3.228, 1.908], [8.473, 3.228, 1.908], [9.124, 4.842, 0.954], [5.866, 4.842, 0.954], [6.518, 1.614, 4.769], [8.473, 1.614, 4.769], [9.124, 3.228, 3.815], [5.866, 3.228, 3.815]]}, "structure_after_relaxing": {"cell_A": [[10.428, 0.0, 0.0], [0.0, 6.456, 0.0], [0.0, -3.228, 5.772]], "symbols": ["Mg", "O", "Zn", "O", "Zn", "O", "Mg", "O", "Zn", "O", "Zn", "O", "Zn", "O", "Zn", "O", "Cd", "O", "Zn", "O", "Zn", "O", "Cd", "O", "Mg", "O", "Mg", "O", "Mg", "O", "Mg", "O"], "positions_A": [[1.317, -0.015, 1.868], [3.292, -0.005, 1.93], [3.847, 1.613, 0.94], [0.703, 1.618, 0.927], [1.323, -1.665, 4.822], [3.289, -1.646, 4.821], [3.8, -0.009, 3.851], [0.965, -0.005, 3.805], [1.28, 3.228, 1.934], [3.252, 3.224, 1.954], [3.86, 4.833, 0.949], [0.687, 4.826, 0.916], [1.344, 1.652, 4.821], [3.309, 1.637, 4.823], [3.91, 3.23, 3.827], [0.618, 3.22, 3.823], [6.504, 0.012, 1.965], [8.689, -0.005, 1.825], [9.136, 1.671, 0.95], [5.802, 1.737, 0.892], [6.429, -1.624, 4.824], [8.41, -1.728, 4.908], [9.203, 0.008, 3.909], [5.77, 0.014, 3.983], [6.477, 3.235, 1.917], [8.476, 3.251, 1.952], [9.14, 4.808, 0.925], [5.817, 4.736, 0.899], [6.426, 1.632, 4.841], [8.39, 1.725, 4.907], [9.06, 3.221, 3.852], [5.896, 3.219, 3.799]]}}, "second_layer": {"material": "ZnO", "cell": "four atoms", "unstrained_a_by_Vegards_law_A": 3.228, "mean_strain_in_plane_percent": 0.0, "strain_along_growth_axis_percent": 0.02, "mean_tensile_stress_in_plane_GPa": 0.0, "mean_bond_lengths_A": {"Zn–O": 1.97}, "band_gap_eV": {"HSE06": 2.49, "HSE06 with spin–orbit coupling": 2.471}, "HSE06_valleys_above_conduction_edge_eV": {"Γ": [-0.0], "U": [4.82, 4.82, 4.82], "M": [5.34, 5.34, 5.34], "K": [6.86]}, "r2SCAN_splitting_of_top_two_valence_bands_eV": 0.036, "structure_before_relaxing": {"cell_A": [[5.214, 0.0, 0.0], [0.0, 3.228, 0.0], [0.0, -1.614, 2.796]], "symbols": ["Zn", "O", "Zn", "O"], "positions_A": [[1.304, 0.0, 1.864], [3.259, 0.0, 1.864], [3.91, 1.614, 0.932], [0.652, 1.614, 0.932]]}, "structure_after_relaxing": {"cell_A": [[5.214, 0.0, 0.0], [0.0, 3.228, 0.0], [0.0, -1.614, 2.796]], "symbols": ["Zn", "O", "Zn", "O"], "positions_A": [[1.293, 0.0, 1.864], [3.269, -0.0, 1.864], [3.9, 1.614, 0.932], [0.662, 1.614, 0.932]]}}, "superlattice_before_relaxing": {"cell_A": [[10.428, 0.0, 0.0], [0.0, 6.456, 0.0], [0.0, 0.0, 22.729]], "symbols": ["Mg", "O", "Zn", "O", "Zn", "O", "Mg", "O", "Zn", "O", "Zn", "O", "Zn", "O", "Zn", "O", "Cd", "O", "Zn", "O", "Zn", "O", "Cd", "O", "Mg", "O", "Mg", "O", "Mg", "O", "Mg", "O", "Mg", "O", "Zn", "O", "Zn", "O", "Mg", "O", "Zn", "O", "Zn", "O", "Zn", "O", "Zn", "O", "Cd", "O", "Zn", "O", "Zn", "O", "Cd", "O", "Mg", "O", "Mg", "O", "Mg", "O", "Mg", "O", "Zn", "O", "Zn", "O", "Zn", "O", "Zn", "O", "Zn", "O", "Zn", "O", "Zn", "O", "Zn", "O", "Zn", "O", "Zn", "O", "Zn", "O", "Zn", "O", "Zn", "O", "Zn", "O", "Zn", "O", "Zn", "O", "Zn", "O", "Zn", "O", "Zn", "O", "Zn", "O", "Zn", "O", "Zn", "O", "Zn", "O", "Zn", "O", "Zn", "O", "Zn", "O", "Zn", "O", "Zn", "O", "Zn", "O", "Zn", "O", "Zn", "O", "Zn", "O"], "positions_A": [[1.317, 6.441, 1.868], [3.292, 6.451, 1.93], [3.847, 1.613, 0.94], [0.703, 1.618, 0.927], [1.323, 4.791, 4.822], [3.289, 4.81, 4.821], [3.8, 6.447, 3.851], [0.965, 6.451, 3.805], [1.28, 3.228, 1.934], [3.252, 3.224, 1.954], [3.86, 4.833, 0.949], [0.687, 4.826, 0.916], [1.344, 1.652, 4.821], [3.309, 1.637, 4.823], [3.91, 3.23, 3.827], [0.618, 3.22, 3.823], [6.504, 0.012, 1.965], [8.689, 6.451, 1.825], [9.136, 1.671, 0.95], [5.802, 1.737, 0.892], [6.429, 4.832, 4.824], [8.41, 4.728, 4.908], [9.203, 0.008, 3.909], [5.77, 0.014, 3.983], [6.477, 3.235, 1.917], [8.476, 3.251, 1.952], [9.14, 4.808, 0.925], [5.817, 4.736, 0.899], [6.426, 1.632, 4.841], [8.39, 1.725, 4.907], [9.06, 3.221, 3.852], [5.896, 3.219, 3.799], [1.317, 3.213, 7.64], [3.292, 3.223, 7.702], [3.847, 4.841, 6.713], [0.703, 4.846, 6.7], [1.323, 1.563, 10.595], [3.289, 1.582, 10.594], [3.8, 3.219, 9.624], [0.965, 3.223, 9.577], [1.28, 0.0, 7.707], [3.252, 6.452, 7.727], [3.86, 1.605, 6.722], [0.687, 1.598, 6.689], [1.344, 4.88, 10.593], [3.309, 4.865, 10.596], [3.91, 0.002, 9.599], [0.618, 6.448, 9.595], [6.504, 3.24, 7.738], [8.689, 3.223, 7.597], [9.136, 4.899, 6.722], [5.802, 4.965, 6.664], [6.429, 1.604, 10.596], [8.41, 1.5, 10.681], [9.203, 3.236, 9.681], [5.77, 3.242, 9.755], [6.477, 0.007, 7.689], [8.476, 0.023, 7.725], [9.14, 1.58, 6.697], [5.817, 1.508, 6.671], [6.426, 4.86, 10.614], [8.39, 4.953, 10.679], [9.06, 6.449, 9.625], [5.896, 6.447, 9.571], [1.293, 0.0, 13.409], [3.269, -0.0, 13.409], [3.9, 1.614, 12.477], [0.662, 1.614, 12.477], [1.293, 4.842, 16.205], [3.269, 4.842, 16.205], [3.9, 6.456, 15.273], [0.662, -0.0, 15.273], [1.293, 3.228, 19.001], [3.269, 3.228, 19.001], [3.9, 4.842, 18.069], [0.662, 4.842, 18.069], [1.293, 1.614, 21.797], [3.269, 1.614, 21.797], [3.9, 3.228, 20.865], [0.662, 3.228, 20.865], [1.293, 3.228, 13.409], [3.269, 3.228, 13.409], [3.9, 4.842, 12.477], [0.662, 4.842, 12.477], [1.293, 1.614, 16.205], [3.269, 1.614, 16.205], [3.9, 3.228, 15.273], [0.662, 3.228, 15.273], [1.293, 0.0, 19.001], [3.269, -0.0, 19.001], [3.9, 1.614, 18.069], [0.662, 1.614, 18.069], [1.293, 4.842, 21.797], [3.269, 4.842, 21.797], [3.9, 6.456, 20.865], [0.662, -0.0, 20.865], [6.507, 0.0, 13.409], [8.483, -0.0, 13.409], [9.114, 1.614, 12.477], [5.876, 1.614, 12.477], [6.507, 4.842, 16.205], [8.483, 4.842, 16.205], [9.114, 6.456, 15.273], [5.876, -0.0, 15.273], [6.507, 3.228, 19.001], [8.483, 3.228, 19.001], [9.114, 4.842, 18.069], [5.876, 4.842, 18.069], [6.507, 1.614, 21.797], [8.483, 1.614, 21.797], [9.114, 3.228, 20.865], [5.876, 3.228, 20.865], [6.507, 3.228, 13.409], [8.483, 3.228, 13.409], [9.114, 4.842, 12.477], [5.876, 4.842, 12.477], [6.507, 1.614, 16.205], [8.483, 1.614, 16.205], [9.114, 3.228, 15.273], [5.876, 3.228, 15.273], [6.507, 0.0, 19.001], [8.483, -0.0, 19.001], [9.114, 1.614, 18.069], [5.876, 1.614, 18.069], [6.507, 4.842, 21.797], [8.483, 4.842, 21.797], [9.114, 6.456, 20.865], [5.876, -0.0, 20.865]]}, "superlattice_after_relaxing": {"cell_A": [[10.428, 0.0, 0.0], [0.0, 6.456, 0.0], [0.0, 0.0, 22.729]], "symbols": ["Mg", "O", "Zn", "O", "Zn", "O", "Mg", "O", "Zn", "O", "Zn", "O", "Zn", "O", "Zn", "O", "Cd", "O", "Zn", "O", "Zn", "O", "Cd", "O", "Mg", "O", "Mg", "O", "Mg", "O", "Mg", "O", "Mg", "O", "Zn", "O", "Zn", "O", "Mg", "O", "Zn", "O", "Zn", "O", "Zn", "O", "Zn", "O", "Cd", "O", "Zn", "O", "Zn", "O", "Cd", "O", "Mg", "O", "Mg", "O", "Mg", "O", "Mg", "O", "Zn", "O", "Zn", "O", "Zn", "O", "Zn", "O", "Zn", "O", "Zn", "O", "Zn", "O", "Zn", "O", "Zn", "O", "Zn", "O", "Zn", "O", "Zn", "O", "Zn", "O", "Zn", "O", "Zn", "O", "Zn", "O", "Zn", "O", "Zn", "O", "Zn", "O", "Zn", "O", "Zn", "O", "Zn", "O", "Zn", "O", "Zn", "O", "Zn", "O", "Zn", "O", "Zn", "O", "Zn", "O", "Zn", "O", "Zn", "O", "Zn", "O", "Zn", "O"], "positions_A": [[1.341, 6.457, 1.891], [3.316, 6.456, 1.941], [3.861, 1.635, 0.97], [0.717, 1.632, 0.992], [1.329, 4.803, 4.825], [3.298, 4.817, 4.825], [3.817, 6.446, 3.857], [0.958, 6.457, 3.811], [1.292, 3.24, 1.985], [3.267, 3.233, 1.99], [3.874, 4.824, 0.969], [0.696, 4.837, 0.99], [1.347, 1.651, 4.829], [3.318, 1.629, 4.826], [3.929, 3.231, 3.85], [0.613, 3.223, 3.857], [6.487, 0.007, 1.936], [8.668, 6.45, 1.758], [9.159, 1.692, 0.938], [5.819, 1.758, 0.878], [6.44, 4.825, 4.829], [8.421, 4.733, 4.896], [9.192, 0.005, 3.856], [5.786, 0.008, 3.975], [6.499, 3.231, 1.922], [8.484, 3.252, 1.963], [9.164, 4.785, 0.922], [5.833, 4.708, 0.873], [6.44, 1.621, 4.843], [8.401, 1.712, 4.901], [9.059, 3.215, 3.859], [5.916, 3.209, 3.802], [1.322, 3.223, 7.634], [3.299, 3.219, 7.698], [3.858, 4.839, 6.713], [0.704, 4.847, 6.699], [1.338, 1.549, 10.559], [3.305, 1.576, 10.569], [3.8, 3.215, 9.614], [0.978, 3.222, 9.564], [1.284, 0.007, 7.688], [3.256, 6.452, 7.712], [3.88, 1.601, 6.72], [0.686, 1.611, 6.692], [1.35, 4.893, 10.556], [3.318, 4.864, 10.569], [3.919, -0.002, 9.575], [0.615, 6.448, 9.564], [6.505, 3.231, 7.781], [8.688, 3.215, 7.613], [9.135, 4.886, 6.719], [5.817, 4.951, 6.677], [6.436, 1.577, 10.615], [8.409, 1.476, 10.654], [9.219, 3.23, 9.71], [5.768, 3.236, 9.816], [6.491, -0.001, 7.688], [8.48, 0.019, 7.708], [9.143, 1.582, 6.696], [5.839, 1.507, 6.677], [6.428, 4.872, 10.64], [8.379, 4.968, 10.651], [9.065, 6.444, 9.597], [5.902, 6.434, 9.565], [1.269, -0.004, 13.384], [3.241, -0.003, 13.404], [3.886, 1.597, 12.452], [0.648, 1.605, 12.408], [1.288, 4.837, 16.193], [3.263, 4.836, 16.202], [3.884, 6.456, 15.269], [0.662, -0.001, 15.257], [1.29, 3.231, 19.007], [3.262, 3.231, 19.009], [3.892, 4.846, 18.073], [0.662, 4.848, 18.066], [1.282, 1.631, 21.826], [3.257, 1.621, 21.823], [3.897, 3.231, 20.876], [0.655, 3.234, 20.873], [1.273, 3.225, 13.359], [3.25, 3.222, 13.378], [3.886, 4.85, 12.461], [0.651, 4.844, 12.402], [1.287, 1.619, 16.193], [3.261, 1.62, 16.203], [3.89, 3.227, 15.249], [0.658, 3.228, 15.236], [1.287, 0.003, 19.023], [3.264, 0.002, 19.019], [3.891, 1.615, 18.073], [0.663, 1.614, 18.066], [1.291, 4.834, 21.834], [3.263, 4.842, 21.824], [3.897, 6.46, 20.889], [0.657, 0.002, 20.896], [6.503, -0.005, 13.438], [8.477, -0.004, 13.458], [9.089, 1.586, 12.485], [5.859, 1.595, 12.498], [6.5, 4.84, 16.199], [8.478, 4.836, 16.215], [9.115, 6.456, 15.305], [5.858, 0.001, 15.289], [6.503, 3.23, 18.968], [8.479, 3.231, 18.993], [9.113, 4.85, 18.078], [5.868, 4.853, 18.061], [6.499, 1.64, 21.784], [8.485, 1.635, 21.815], [9.106, 3.236, 20.849], [5.866, 3.23, 20.814], [6.496, 3.23, 13.397], [8.481, 3.23, 13.392], [9.092, 4.868, 12.471], [5.857, 4.858, 12.498], [6.501, 1.617, 16.199], [8.479, 1.623, 16.214], [9.107, 3.231, 15.263], [5.868, 3.228, 15.263], [6.501, 0.004, 19.007], [8.481, 0.004, 19.02], [9.114, 1.613, 18.076], [5.867, 1.608, 18.06], [6.504, 4.822, 21.771], [8.489, 4.829, 21.82], [9.103, 6.457, 20.891], [5.877, 0.005, 20.875]]}, "run_times": ["r²SCAN+rVV10 relaxation of a strained layer in VASP, 2 runs (4 to 32 atoms): 126 to 2,214 s each on 16 vCPUs (AMD EPYC, Intel Xeon).", "r²SCAN and HSE06 levels of a strained layer in VASP, 2 runs (4 to 32 atoms): 204 to 3,806 s each on 16 vCPUs (AMD EPYC).", "r²SCAN levels of a strained layer, without and with spin–orbit coupling, in VASP, 2 runs (4 to 32 atoms): 68 to 867 s each on 16 vCPUs (AMD EPYC).", "r²SCAN relaxation of the superlattice in VASP (128 atoms): 2,051 s on 60 vCPUs (AMD EPYC)."]}